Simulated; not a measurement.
{"material": "amorphous SiO₂/largely crystalline HfO₂ with an oxide layer of 75% B and 25% Hg", "family": "dipole layers between amorphous silica and largely crystalline hafnia", "design": {"dopant": "Hg", "codopant": "B", "share": 75}, "added_cations_1e14_per_cm2": {"B": 5.44, "Hg": 1.81}, "method": "Learned potentials made this structure. NEP89 quenched the two films, and PET-MAD relaxed them, and then, with every mass set to 25 u, melted the middle of the stack at 5000 K, held it at 3200 K for 4.5 ps, cooled it to 1400 K in 9 ps and then to 100 K, and relaxed it. r²SCAN at 500 eV (PAW, Γ point, dipole correction) then relaxed it for up to 12 steps, towards 0.12 eV/Å. Atoms tagged 0 stayed where the potentials put them, and those tagged 2 moved as one body. The undoped stacks' and crystalline oxides' values were calculated beforehand in the DFT code, with the same PAW files. A threshold shift is the vacuum step of a blank, which is the same stack with a layer of HfO₂, less this stack's.", "check_against_measurements": "This method missed its check: for six elements, differences between mean shifts were 0.32 V off, where 0.25 was allowed and predicting no change gives 0.44. That supports a large change's direction, and not its size. The other quantities are unchecked. No measured shift was compared for B. No measured shift was compared for Hg.", "limits": "There is no silicon channel, gate metal or fixed charge, and the layer was put at the interface by hand. The potentials have no explicit long-range electrostatics. PET-MAD's energies favour large dipoles more than r²SCAN's do, so it probably exaggerates differences between layers. The slab's free faces can set its gap. The melt's height is fixed by an assumed volume for each oxide, which the added thickness mostly repeats.", "note": "This is one small glass. Its step scatters from glass to glass by 0.6 to 1.2 V, depending on the layer, so only the mean of many is a prediction. A state's shares are as the DFT code divides it among the atoms, and another division would give other shares.", "zero_of_the_shifts": "The blank only adds HfO₂ to HfO₂, which should shift nothing, yet its vacuum step lies 0.26 ± 0.05 V from that of the stack with no layer, for an unknown cause. So the zero of these shifts is unsure by about that much, and those from the blank were mostly more negative than the measured ones.", "threshold_shift_of_all_cells_V": {"mean": -0.563, "standard_error": 0.1, "cells": 96, "mean_from_the_stack_with_no_layer": -0.303}, "left_out_of_the_mean_because": "the gap was under 0.2 eV", "r2SCAN": {"vacuum_step_hafnia_less_silica_eV": -0.863, "slab_gap_eV": 0.045, "highest_filled_state_shares": {"O": 0.94, "Si": 0.0, "Hf": 0.04, "B": 0.0, "Hg": 0.01}, "lowest_empty_state_shares": {"O": 0.75, "Si": 0.01, "Hf": 0.02, "B": 0.02, "Hg": 0.21}, "threshold_shift_V": -0.526, "largest_force_left_eV_per_angstrom": 0.078, "dopants": {"B": {"effective_coordination_number": 2.93, "oxygen_bond_angstrom": 1.374, "share_of_its_oxygens_on_Si": 0.07, "share_of_its_oxygens_on_Hf": 0.64}, "Hg": {"effective_coordination_number": 3.05, "oxygen_bond_angstrom": 2.417, "share_of_its_oxygens_on_Si": 0.43, "share_of_its_oxygens_on_Hf": 0.43}}, "Si_O_Si_bridges": 48, "oxygens_on_one_Si": 1, "O_O_bonds": 0}, "structure_from_the_learned_potentials": {"cell_angstrom": [10.5, 10.5, 29.0], "elements": "O O O Si O O Si Si O O O O O O Si O O Si Si O O O Si O O Si Si Si Si O O O Si Si O O O O O O O O O Si O Si O O O O O O Si Si Si O Si O Si O Si O O Si O Si Si O O O O O O O Hf O O O Hf O O O Hf O O O O Hf Hf Hf O Hf Hf Hf O Hf Hf O Hf O Hf Hf O O O Hf Hf O O O O O Hf O O O Hf O O O Hf Hf O Hf O Hf Hf O O O O O O O O O Hf O O O O O O O O O O O B B O B O B Hg O B Hg B O O O O", "tags": "0010101110110011100001100000111101010111100011001100110001111111000011002121222112111212221121211121112122122111121222122221211111122211222212121111111111111111111", "positions_angstrom": [[1.993, 1.491, 8.966], [4.124, 2.274, 7.569], [5.407, 0.166, 12.5], [9.264, 4.665, 6.045], [9.05, 9.102, 10.295], [5.684, 2.677, 5.538], [4.518, 9.775, 9.591], [3.543, 3.743, 11.395], [8.143, 0.969, 10.358], [8.797, 4.752, 7.6], [9.709, 8.425, 12.557], [0.993, 5.702, 9.702], [2.145, 7.383, 8.03], [10.11, 0.345, 8.722], [6.281, 4.114, 11.007], [1.618, 9.25, 12.138], [3.53, 3.505, 9.802], [0.971, 0.713, 7.959], [4.201, 2.12, 5.964], [4.209, 0.537, 5.602], [8.827, 8.846, 6.055], [6.146, 2.503, 11.281], [8.697, 10.32, 9.327], [0.707, 1.694, 6.676], [6.186, 9.282, 6.034], [2.077, 8.446, 6.797], [9.853, 7.606, 6.365], [4.667, 9.713, 6.422], [5.0, 1.397, 11.557], [5.782, 9.114, 10.395], [4.191, 8.335, 12.402], [6.556, 4.4, 9.402], [0.854, 7.152, 8.994], [9.047, 4.014, 11.42], [7.365, 2.613, 7.669], [2.101, 4.256, 11.833], [4.688, 10.034, 8.011], [3.273, 8.847, 10.074], [2.177, 6.749, 11.757], [0.778, 8.243, 10.156], [9.908, 1.779, 16.268], [10.065, 7.369, 7.991], [2.804, 2.816, 5.391], [7.881, 3.848, 8.586], [4.42, 0.794, 10.177], [8.986, 1.042, 11.773], [1.689, 9.894, 7.402], [1.978, 3.761, 7.668], [10.212, 5.084, 11.824], [4.862, 4.693, 11.587], [3.549, 8.567, 6.121], [7.71, 10.076, 8.058], [5.594, 9.085, 12.032], [1.209, 5.518, 11.31], [2.926, 2.761, 8.536], [8.186, 3.61, 5.372], [1.425, 3.113, 6.282], [6.901, 8.45, 12.697], [0.003, 9.166, 11.306], [10.44, 0.348, 11.507], [8.34, 9.014, 13.22], [9.239, 2.59, 12.193], [8.31, 0.148, 12.962], [2.768, 8.276, 11.56], [9.304, 6.249, 5.628], [7.235, 2.443, 6.046], [7.643, 9.903, 6.448], [7.726, 0.898, 5.756], [8.954, 3.637, 9.822], [3.753, 2.303, 12.189], [0.268, 4.088, 5.712], [0.856, 7.983, 5.813], [8.27, 4.835, 23.575], [1.553, 8.396, 19.792], [1.726, 3.082, 23.199], [0.258, 5.045, 16.239], [8.268, 1.336, 23.571], [0.254, 10.083, 21.814], [9.641, 8.332, 22.101], [6.861, 1.409, 19.757], [6.398, 10.134, 18.078], [0.252, 3.084, 21.812], [5.446, 8.32, 18.238], [10.373, 8.14, 16.094], [9.382, 4.778, 19.96], [2.977, 10.09, 21.616], [6.884, 8.332, 19.751], [1.726, 10.083, 23.202], [1.727, 6.582, 23.195], [6.977, 6.582, 23.203], [9.084, 6.308, 15.073], [2.584, 3.063, 19.516], [4.392, 8.335, 22.098], [2.652, 10.064, 19.488], [3.021, 8.335, 23.568], [7.891, 10.116, 19.499], [7.905, 6.549, 19.513], [9.378, 8.329, 20.006], [6.973, 3.082, 23.2], [4.133, 8.324, 19.908], [7.931, 3.128, 19.466], [0.167, 4.947, 18.261], [0.578, 1.334, 23.628], [6.437, 6.535, 18.057], [3.021, 4.832, 23.566], [9.64, 1.333, 22.1], [0.07, 1.245, 18.21], [5.829, 8.337, 23.628], [5.502, 3.082, 21.81], [3.367, 9.536, 15.521], [9.237, 10.045, 18.048], [3.861, 9.92, 17.842], [5.333, 1.441, 18.244], [2.979, 6.584, 21.612], [4.143, 4.964, 19.932], [5.505, 6.585, 21.813], [4.388, 1.332, 22.1], [0.58, 4.836, 23.625], [1.276, 6.669, 18.071], [8.228, 10.083, 21.617], [6.976, 10.083, 23.2], [9.638, 4.833, 22.1], [8.271, 8.333, 23.573], [5.318, 4.751, 18.222], [0.58, 8.33, 23.626], [2.686, 6.629, 19.515], [0.027, 8.307, 18.293], [9.109, 3.353, 17.771], [3.397, 7.1, 15.522], [1.577, 1.251, 19.743], [6.833, 4.783, 19.773], [8.227, 6.583, 21.617], [0.255, 6.582, 21.806], [5.828, 4.833, 23.625], [9.384, 1.433, 19.886], [1.107, 3.061, 18.114], [4.392, 4.833, 22.096], [5.826, 1.332, 23.626], [2.974, 3.079, 21.613], [3.019, 1.335, 23.576], [3.896, 6.671, 17.839], [8.224, 3.087, 21.616], [1.627, 4.875, 19.773], [5.507, 10.084, 21.807], [1.23, 10.081, 17.852], [4.126, 1.21, 19.929], [4.622, 5.108, 16.288], [6.484, 3.085, 17.905], [9.604, 5.115, 15.571], [3.954, 6.23, 16.452], [3.976, 3.084, 18.141], [3.957, 10.384, 16.489], [7.585, 4.647, 11.8], [9.331, 7.63, 15.325], [1.879, 0.924, 13.484], [8.502, 8.591, 14.763], [9.303, 2.976, 16.399], [0.782, 9.909, 15.261], [4.038, 8.305, 15.671], [4.585, 1.026, 16.322], [8.903, 3.906, 15.446], [5.278, 8.368, 16.19], [9.259, 6.607, 18.072]]}, "structure_after_r2SCAN": {"cell_angstrom": [10.5, 10.5, 29.0], "elements": "O O O Si O O Si Si O O O O O O Si O O Si Si O O O Si O O Si Si Si Si O O O Si Si O O O O O O O O O Si O Si O O O O O O Si Si Si O Si O Si O Si O O Si O Si Si O O O O O O O Hf O O O Hf O O O Hf O O O O Hf Hf Hf O Hf Hf Hf O Hf Hf O Hf O Hf Hf O O O Hf Hf O O O O O Hf O O O Hf O O O Hf Hf O Hf O Hf Hf O O O O O O O O O Hf O O O O O O O O O O O B B O B O B Hg O B Hg B O O O O", "tags": "0010101110110011100001100000111101010111100011001100110001111111000011002121222112111212221121211121112122122111121222122221211111122211222212121111111111111111111", "positions_angstrom": [[1.993, 1.491, 8.966], [4.124, 2.274, 7.569], [5.396, 0.234, 12.529], [9.264, 4.665, 6.045], [9.01, 9.162, 10.315], [5.684, 2.677, 5.538], [4.541, 9.799, 9.597], [3.548, 3.786, 11.382], [8.173, 1.059, 10.304], [8.797, 4.752, 7.6], [9.686, 8.566, 12.605], [1.04, 5.718, 9.711], [2.145, 7.383, 8.03], [10.11, 0.345, 8.722], [6.287, 4.146, 10.991], [1.632, 9.306, 12.109], [3.518, 3.522, 9.797], [0.971, 0.713, 7.959], [4.201, 2.12, 5.964], [4.209, 0.537, 5.602], [8.827, 8.846, 6.055], [6.159, 2.538, 11.284], [8.687, 10.364, 9.308], [0.707, 1.694, 6.676], [6.186, 9.282, 6.034], [2.077, 8.446, 6.797], [9.853, 7.606, 6.365], [4.667, 9.713, 6.422], [5.001, 1.448, 11.556], [5.802, 9.162, 10.436], [4.207, 8.401, 12.43], [6.56, 4.41, 9.39], [0.854, 7.152, 8.994], [9.064, 4.103, 11.394], [7.365, 2.613, 7.669], [2.112, 4.308, 11.837], [4.688, 10.034, 8.011], [3.293, 8.863, 10.077], [2.18, 6.811, 11.781], [0.734, 8.247, 10.172], [10.125, 2.348, 16.392], [10.065, 7.369, 7.991], [2.804, 2.816, 5.391], [7.881, 3.848, 8.586], [4.425, 0.814, 10.187], [9.004, 1.162, 11.712], [1.689, 9.894, 7.402], [1.978, 3.761, 7.668], [10.213, 5.186, 11.812], [4.866, 4.737, 11.544], [3.549, 8.567, 6.121], [7.71, 10.076, 8.058], [5.611, 9.162, 12.072], [1.227, 5.568, 11.321], [2.926, 2.761, 8.536], [8.186, 3.61, 5.372], [1.425, 3.113, 6.282], [6.917, 8.582, 12.798], [-0.052, 9.197, 11.285], [10.456, 0.405, 11.475], [8.344, 9.225, 13.266], [9.316, 2.684, 12.157], [8.292, 0.323, 12.898], [2.809, 8.311, 11.564], [9.304, 6.249, 5.628], [7.235, 2.443, 6.046], [7.643, 9.903, 6.448], [7.726, 0.898, 5.756], [8.974, 3.686, 9.814], [3.744, 2.342, 12.169], [0.268, 4.088, 5.712], [0.856, 7.983, 5.813], [8.377, 5.549, 23.726], [1.653, 9.12, 19.891], [1.832, 3.796, 23.35], [0.465, 5.685, 16.417], [8.374, 2.05, 23.722], [0.361, 10.798, 21.965], [9.747, 9.047, 22.252], [6.952, 2.124, 19.91], [6.534, 10.841, 18.219], [0.359, 3.799, 21.963], [5.555, 9.046, 18.401], [10.409, 8.826, 16.267], [9.488, 5.454, 20.085], [3.084, 10.804, 21.767], [6.968, 9.037, 19.906], [1.833, 10.797, 23.352], [1.833, 7.296, 23.346], [7.084, 7.297, 23.354], [9.277, 6.888, 15.252], [2.737, 3.758, 19.68], [4.499, 9.049, 22.249], [2.798, 10.767, 19.628], [3.127, 9.049, 23.718], [7.994, 10.822, 19.672], [8.006, 7.266, 19.666], [9.463, 9.009, 20.133], [7.08, 3.796, 23.351], [4.236, 9.066, 20.05], [8.047, 3.819, 19.623], [0.303, 5.626, 18.473], [0.684, 2.048, 23.778], [6.534, 7.253, 18.186], [3.128, 5.546, 23.717], [9.747, 2.047, 22.251], [0.194, 1.966, 18.438], [5.936, 9.051, 23.779], [5.609, 3.796, 21.961], [3.568, 10.304, 15.58], [9.381, 10.771, 18.253], [3.992, 10.659, 17.934], [5.47, 2.157, 18.387], [3.086, 7.299, 21.763], [4.256, 5.689, 20.046], [5.612, 7.299, 21.964], [4.494, 2.046, 22.251], [0.686, 5.55, 23.776], [1.379, 7.352, 18.218], [8.335, 10.798, 21.768], [7.082, 10.797, 23.351], [9.745, 5.548, 22.251], [8.378, 9.047, 23.724], [5.438, 5.441, 18.352], [0.686, 9.045, 23.777], [2.802, 7.351, 19.672], [0.109, 9.001, 18.43], [9.278, 3.906, 17.876], [3.493, 7.853, 15.648], [1.68, 1.929, 19.898], [6.947, 5.5, 19.915], [8.334, 7.297, 21.768], [0.362, 7.297, 21.957], [5.935, 5.547, 23.776], [9.476, 2.164, 20.061], [1.257, 3.763, 18.288], [4.498, 5.547, 22.247], [5.933, 2.047, 23.777], [3.08, 3.793, 21.764], [3.126, 2.049, 23.727], [3.976, 7.496, 17.968], [8.331, 3.801, 21.767], [1.75, 5.586, 19.946], [5.614, 10.798, 21.958], [1.357, 10.8, 17.916], [4.226, 1.918, 20.055], [4.643, 5.842, 16.477], [6.631, 3.806, 18.036], [9.822, 5.72, 15.716], [4.013, 6.992, 16.617], [4.118, 3.782, 18.288], [4.136, 11.136, 16.592], [7.591, 4.691, 11.785], [9.443, 8.237, 15.486], [1.79, 0.836, 13.16], [8.554, 9.068, 14.849], [9.521, 3.551, 16.515], [0.94, 10.764, 15.623], [4.158, 9.033, 15.774], [4.777, 1.765, 16.434], [9.207, 4.481, 15.538], [5.4, 9.092, 16.298], [9.369, 7.274, 18.212]]}, "run_times": ["melt and quench of 2 cells with the learned potential PET-MAD, 64 runs (163 atoms): 2,008 to 6,392 s each on 4 vCPUs (AMD EPYC, Intel Xeon).", "r²SCAN relaxation, 120 runs (163 atoms): 135 to 1,587 s each on 16 vCPUs (AMD EPYC, Intel Xeon).", "HSE06 single point, 3 runs (163 atoms): 745 to 1,022 s each on 16 vCPUs (Intel Xeon)."]}